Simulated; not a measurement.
{"formula": "Ag3MgF6", "space_group": "P2_1/c", "property": "a calculation that gave no result", "of": {"calculation": "magnetocrystalline anisotropy", "settings": {"functional": "r2SCAN", "self-consistent": false}}, "method": {"name": "magnetocrystalline anisotropy, for the crystal as relaxed in r²SCAN", "program": "dft"}, "notes": ["The remaining notes are on the crystal's structure and ground state.", "r²SCAN can choose the wrong magnetic order, or give one to a crystal that really has none."], "caution": "The crystal's structure or ground state is in some doubt; see the notes after the results.", "structure": {"cell": {"a": 5.428, "b": 5.624, "c": 10.036, "beta": 119.5}, "sites": [["Ag", "2a", 0, 0, 0], ["Ag", "4e", 0.2674, 0.0531, 0.7569], ["Mg", "2d", 0.5, 0, 0.5], ["F", "4e", 0.1897, 0.0346, 0.2897], ["F", "4e", 0.2644, 0.697, 0.0611], ["F", "4e", 0.3717, 0.2076, 0.0625]], "relaxed_in": "r²SCAN", "starting_structure": "a calculated one from the Alexandria database"}, "ground_state": {"method": "r²SCAN", "program": "dft", "energy_above_hull_meV_per_atom": 28, "magnetic_order": "ferromagnetic", "kind_of_order_is_decided_in_this_method": false}, "notes_on_the_results": {"notes": ["The anisotropy is not settled, since second variation couldn't be solved, and self-consistent runs alone aren't made for an order of so low a symmetry. The finest k-mesh has 60 points, with a smearing of 0.05 eV.", "The remaining notes are on the crystal's structure and ground state.", "The magnetic order is undecided, since the lowest states are too close to rank with confidence.", "The gap depends on the order: in r²SCAN and on the same k-points, another state, with opposed spins and no net moment, has a gap that is 0.07 eV wider.", "Without a U, the gap in r²SCAN of a compound with moments on an open d shell can be several times too narrow."]}, "run_times": {"this_calculation": ["r²SCAN single point with force-theorem magnetic anisotropy, stopped by an error (20 atoms, 60 k-points, spin-polarised): 45 s on 16 vCPUs (AMD EPYC).", "r²SCAN single point (20 atoms, 60 k-points, spin-polarised): 26 s on 16 vCPUs (AMD EPYC).", "pymatgen, Ewald sums of magnetic dipoles: 1 s on 4 vCPUs (Intel Xeon).", "Together these used 19 vCPU-minutes."]}}